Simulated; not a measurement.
{"series": "Capture at the (-1/-2) level of P_Si in SiGe, ordered as zinc blende (the real alloy is random), alone and with a neighbouring defect", "what_changes": "the neighbour", "about": "These values are gathered from the members' own records, and the series may have further members that aren't given here. A pair of members is compared in the methods that have both. The methods disagree on it if two put it in opposite orders, each by more than any stated margin, and it's otherwise too close to tell if one is within that margin. Signs are counted likewise. A percentage is null where the mean size is within the margin. Agreement between methods doesn't show that they're right.", "quantities": [{"quantity": "the level above the valence band, in eV", "methods_and_checks": ["DFT, in supercells of 120 to 224 sites, with the screened hybrid HSE06, r²SCAN with 1/ε∞ of exact exchange (DD-r²SCAN), the middle-range hybrid HISS and plain r²SCAN. Each has its own band edges and its own curves, along the line between the two charges' minima. A small v is a vacancy. HSE06's levels passed their lab check, missing 55 measured ones, mostly in Si, Ge and GaN, by 0.13 eV on average (10% of the gap), while HISS's and r²SCAN's failed it. HSE06's differences within a host missed by 0.14 eV, nearly their own mean size, its only three in oxides were about 0.4 eV too shallow, and no gate oxide or silicon nitride was checked."], "members": [{"member": "P_Si–v_Ge", "note": "Its own record has further notes. It's outside the gap in r²SCAN. The search for starts, in HSE06 or r²SCAN, met a state well under its own lowest P_Si–v_Ge(-1), at this charge or another, in which the host had rearranged further or another defect had formed. That state wasn't taken as a start. The search for starts, in HSE06 or r²SCAN, met a state well under its own lowest P_Si–v_Ge(-2), at this charge or another, in which the host had rearranged further or another defect had formed. That state wasn't taken as a start.", "HSE06": 1.04, "DD-r²SCAN": 1.0, "r²SCAN": 0.82}, {"member": "P_Si–v_Si", "note": "Its own record has further notes. The search for starts, in HSE06 or r²SCAN, met a state well under its own lowest P_Si–v_Si(-1), at this charge or another, in which the host had rearranged further or another defect had formed. That state wasn't taken as a start.", "HSE06": 0.82, "DD-r²SCAN": 0.84, "HISS": 1.13, "r²SCAN": 0.63}], "agreement": {"margin": 0.03, "all methods": {"on_each_member's_sign": {"agree": 2, "disagree": 0}, "on_each_pair's_order": {"agree": 1, "disagree": 0}}, "DD-r²SCAN against HSE06": {"on_each_member's_sign": {"agree": 2, "disagree": 0}, "on_each_pair's_order": {"agree": 1, "disagree": 0}, "mean_difference": -0.01, "mean_absolute_difference_as_percent_of_the_mean_size": 3.2, "mean_absolute_difference_in_changes_between_members_as_percent_of_their_mean_size": 27.3}, "r²SCAN against HSE06": {"on_each_member's_sign": {"agree": 2, "disagree": 0}, "on_each_pair's_order": {"agree": 1, "disagree": 0}, "mean_difference": -0.205, "mean_absolute_difference_as_percent_of_the_mean_size": 22.0, "mean_absolute_difference_in_changes_between_members_as_percent_of_their_mean_size": 13.6}}}, {"quantity": "the mean of the two charges' relaxation energies, in eV", "methods_and_checks": ["DFT, in supercells of 120 to 224 sites, with the screened hybrid HSE06, r²SCAN with 1/ε∞ of exact exchange (DD-r²SCAN), the middle-range hybrid HISS and plain r²SCAN. Each has its own band edges and its own curves, along the line between the two charges' minima. A small v is a vacancy. These missed their lab check: 20 in HSE06, mostly in GaN, were too large by 0.17 eV on average (53% of their mean), as an offset and not a factor, though changes within a host were good to 28%."], "members": [{"member": "P_Si–v_Ge", "note": "Its own record has further notes.", "HSE06": 0.13, "DD-r²SCAN": 0.14, "r²SCAN": 0.11}, {"member": "P_Si–v_Si", "note": "Its own record has further notes.", "HSE06": 0.17, "DD-r²SCAN": 0.17, "HISS": 0.21, "r²SCAN": 0.12}], "agreement": {"margin": 0.03, "all methods": {"on_each_member's_sign": {"agree": 2, "disagree": 0}, "on_each_pair's_order": {"agree": 0, "disagree": 0, "too_close_to_tell": 1}}, "DD-r²SCAN against HSE06": {"on_each_member's_sign": {"agree": 2, "disagree": 0}, "on_each_pair's_order": {"agree": 0, "disagree": 0, "too_close_to_tell": 1}, "mean_difference": 0.005, "mean_absolute_difference_as_percent_of_the_mean_size": 3.3, "mean_absolute_difference_in_changes_between_members_as_percent_of_their_mean_size": 25.0}, "r²SCAN against HSE06": {"on_each_member's_sign": {"agree": 2, "disagree": 0}, "on_each_pair's_order": {"agree": 0, "disagree": 0, "too_close_to_tell": 1}, "mean_difference": -0.035, "mean_absolute_difference_as_percent_of_the_mean_size": 23.3, "mean_absolute_difference_in_changes_between_members_as_percent_of_their_mean_size": 75.0}}}, {"quantity": "the classical barrier to capturing an electron, in eV, where the level is in the gap and the curves give one under 2.5", "methods_and_checks": ["DFT, in supercells of 120 to 224 sites, with the screened hybrid HSE06, r²SCAN with 1/ε∞ of exact exchange (DD-r²SCAN), the middle-range hybrid HISS and plain r²SCAN. Each has its own band edges and its own curves, along the line between the two charges' minima. A small v is a vacancy. These missed their lab check: half of 16 in HSE06 were 0.12 to 2.3 eV where the measured activation energy is under 0.09, so a high one doesn't show that the real capture is slow."], "members": [{"member": "P_Si–v_Ge", "note": "Its own record has further notes.", "HSE06": 0.01, "DD-r²SCAN": 0.0}, {"member": "P_Si–v_Si", "note": "Its own record has further notes. HSE06's, DD-r²SCAN's, HISS's and r²SCAN's rest on an extended curve.", "HSE06": 0.03, "DD-r²SCAN": 0.02, "HISS": 0.0, "r²SCAN": 0.0}], "agreement": {"margin": 0.03, "all methods": {"on_each_member's_sign": {"agree": 0, "disagree": 0, "too_close_to_tell": 2}, "on_each_pair's_order": {"agree": 0, "disagree": 0, "too_close_to_tell": 1}}, "DD-r²SCAN against HSE06": {"on_each_member's_sign": {"agree": 0, "disagree": 0, "too_close_to_tell": 2}, "on_each_pair's_order": {"agree": 0, "disagree": 0, "too_close_to_tell": 1}, "mean_difference": -0.01, "mean_absolute_difference_as_percent_of_the_mean_size": null, "mean_absolute_difference_in_changes_between_members_as_percent_of_their_mean_size": null}}}, {"quantity": "the classical barrier to capturing a hole, in eV, where the level is in the gap and the curves give one under 2.5", "methods_and_checks": ["DFT, in supercells of 120 to 224 sites, with the screened hybrid HSE06, r²SCAN with 1/ε∞ of exact exchange (DD-r²SCAN), the middle-range hybrid HISS and plain r²SCAN. Each has its own band edges and its own curves, along the line between the two charges' minima. A small v is a vacancy. These missed their lab check: half of 16 in HSE06 were 0.12 to 2.3 eV where the measured activation energy is under 0.09, so a high one doesn't show that the real capture is slow."], "members": [{"member": "P_Si–v_Ge", "note": "Its own record has further notes. HSE06's rests on an extended curve."}, {"member": "P_Si–v_Si", "note": "Its own record has further notes. HSE06's, DD-r²SCAN's and HISS's rest on an extended curve."}]}]}